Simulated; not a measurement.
{"formula": "Sr3MoO6", "space_group": "R-3", "property": "elastic stiffness", "method": {"name": "r²SCAN, from the stresses under strains of about 1% with the atoms relaxed, at 0 K", "program": "dft", "known_error": "In our tests of r²SCAN on semiconductors and insulators without moments, the bulk modulus was typically 6% from the measured one (167 crystals), and the shear modulus 4%, mostly too high (57)."}, "notes": ["The constants are the independent ones, in Voigt's notation, with x along a and y in the plane of a and b.", "The first three moduli are a polycrystal's, as Hill's means of Reuss's and Voigt's bounds, and they give the sound speeds and the Debye temperature. The hydrostatic bulk modulus is a single crystal's, in the limit of zero pressure. The minimum conductivity is Cahill's estimate of what vibrations alone would carry in the same solid fully disordered, at high temperature, and isn't the crystal's.", "An elastically stable crystal can still have unstable vibrations.", "The remaining notes are on the crystal's structure and ground state.", "The gap in r²SCAN is typically 20 to 30% too narrow, by our tests."], "values": {"bulk_modulus_GPa": 102, "shear_modulus_GPa": 37.6, "young_modulus_GPa": 100, "poisson_ratio": 0.34, "elastically_stable": true, "elastic_constants_GPa": {"C11": 167, "C12": 69.2, "C13": 77.5, "C33": 137, "C44": 31.7, "C14": -0.9, "C15": 7.3}, "density_g_per_cm3": 4.74, "hydrostatic_bulk_modulus_GPa": 102, "bulk_modulus_bounds_GPa": [102, 102], "shear_modulus_bounds_GPa": [36.3, 38.9], "universal_anisotropy_index": 0.37, "bulk_over_shear_modulus": 2.71, "young_moduli_along_x_y_z_GPa": [116, 116, 85.8], "linear_compressibilities_along_x_y_z_per_TPa": [2.91, 2.91, 4.01], "longitudinal_sound_speed_km_per_s": 5.66, "transverse_sound_speed_km_per_s": 2.82, "mean_sound_speed_km_per_s": 3.16, "debye_temperature_K": 374, "minimum_lattice_thermal_conductivity_W_per_m_K": 0.99}, "structure": {"cell": {"a": 9.817, "c": 11.451}, "sites": [["Sr", "18f", 0.0411, 0.2698, 0.2052], ["Mo", "3a", 0, 0, 0], ["Mo", "3b", 0, 0, 0.5], ["O", "18f", 0.0259, 0.1709, 0.9014], ["O", "18f", 0.0255, 0.1763, 0.4069]], "relaxed_in": "r²SCAN", "starting_structure": "a calculated one from the Alexandria database"}, "ground_state": {"method": "r²SCAN", "program": "dft", "energy_above_hull_meV_per_atom": 27, "magnetic_order": "none"}, "notes_on_the_results": {"notes": ["The remaining notes are on the crystal's structure and ground state.", "The crystal lies 27 meV per atom above another structure of this formula, one built by analogy with a form of Sr₃WO₆, in space group P1."]}, "run_times": {"this_property": ["r²SCAN relaxation in a fixed cell for the elastic constants, 5 runs (20 atoms, 54 k-points): from 8 s (1 step) to 20 s (5 steps) on 16 vCPUs (AMD EPYC), summing to 81 s."]}}